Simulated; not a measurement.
{"formula": "HfCrAl5", "space_group": "P4/mmm", "property": "orbital make-up of the electronic states", "method": {"name": "r²SCAN, with Löwdin's projections of the states", "program": "our DFT code", "known_error": "In our tests on 61 crystals, our DFT code and VASP agreed within 0.05 eV on a centre and 1 point on a share nine times in ten, but another choice of orbitals often changes a share by 10 to 60% of itself, and typically moves a centre by 0.1 eV, or by 0.3 for an early metal's d and 0.7 for a metal's p."}, "notes": ["Our DFT code projects the states on free atoms' orbitals, made orthogonal by Löwdin's method, and our own script averages over energy, so counts and shares are approximate.", "A shell's centre is the mean energy of the middle 80% of its filled states, over all its element's atoms, and its marks are the means around their 10% and 90% points. Its count includes its share of the bonds, so a formally empty shell has one too.", "Energies are from the Fermi level, and states are counted down to −17 eV. A shell may have gaps between its marks, so its centre is a mean and needn't be a level. Weight in a distant band can pull a mark far out, and the centre too.", "Densities of states are of both spins, and are converged to about 5%, except beside narrow peaks and in dips. Those at the Fermi level are averaged over about 0.1 eV, so beside a steep edge they take in its tail.", "The rest of the states lies in shells that aren't named, such as most elements' outer s, or in no orbital, as between the atoms. Most metals' empty p shells aren't projected on, so their neighbours' counts and shares take in part of that weight.", "These states are calculated without spin–orbit coupling, which would split Hf 5d.", "The remaining notes are on the crystal's structure and ground state.", "r²SCAN puts the magnetic metals Cr, Fe and Co too low in energy beside many of their compounds, so one that has been made can seem unstable, most of all where that element is among its competing phases.", "r²SCAN can give a metal moments that are too large, or that the real one lacks, and can choose the wrong order."], "structure": {"cell": {"a": 4.193, "c": 6.779}, "sites": [["Hf", "1a", 0, 0, 0], ["Cr", "1b", 0, 0, 0.5], ["Al", "1c", 0.5, 0.5, 0], ["Al", "4i", 0, 0.5, 0.2931]], "relaxed_in": "r²SCAN", "starting_structure": "a guess, made by putting other elements into a known structure and scaling its cell"}, "values": {"filled_shells": {"Hf 5d": {"electrons_per_atom": 3.5, "centre_eV": -2.82, "lower_mark_eV": -6.0, "upper_mark_eV": -0.6}, "Cr 3d": {"electrons_per_atom": 5.4, "centre_eV": -2.12, "lower_mark_eV": -4.0, "upper_mark_eV": -0.6}, "Al 3p": {"electrons_per_atom": 2.1, "centre_eV": -3.7, "lower_mark_eV": -7.6, "upper_mark_eV": -1.0}}, "states_at_the_fermi_level_per_eV_per_atom": 0.37, "mean_states_per_eV_per_atom_in_ranges_from_the_fermi_level": {"−1.5 to 0 eV": 0.39, "−0.3 to 0 eV": 0.37, "0 to 0.3 eV": 0.36, "0 to 1.5 eV": 0.53}, "shares_at_the_fermi_level_percent": {"Al 3p": 38, "Cr 3d": 27, "Hf 5d": 24, "the rest": 11}, "states_at_the_fermi_level_per_eV_per_atom_of_its_element": {"Hf 5d": 0.61, "Cr 3d": 0.71, "Al 3p": 0.2}}, "ground_state": {"method": "r²SCAN", "program": "our DFT code", "energy_above_hull_meV_per_atom": 124, "magnetic_order": "ferromagnetic"}, "notes_on_the_results": {"notes": ["Within 1.5 eV of the Fermi level the density of states, per eV and atom and averaged over about 0.1 eV, is highest (0.77) at +1.15 eV. Within 1.5 eV of the Fermi level it is lowest (0.35) at −0.95 eV."]}, "run_times": {"this_property": ["Our DFT code, r²SCAN single point with density of states, 2 runs (7 atoms, 2,560-point k-mesh for the density of states, spin-polarised): 26 s (486 k-points) and 36 s (1,352 k-points) on 16 vCPUs (AMD EPYC)."]}}